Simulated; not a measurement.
{"formula": "Sr2ZnBiP", "space_group": "P2_1/m", "property": "point defect", "of": {"defect": "Bi on P's site"}, "method": {"name": "HSE06 supercell at one k-point, with the atoms held where r²SCAN+rVV10 left them after a search in PBEsol, and corrected for its size", "program": "VASP 6.6.1, with our DFT code for the band gap and the permittivities, and pydefect 0.10.1 for the correction"}, "notes": ["Charges from +2 to −2 were calculated, in a supercell of 50 atoms whose images lie 11.2 Å apart. There, at one mean-value k-point, away from Γ, VASP relaxed 15 defect structures with PBEsol, and then, with r²SCAN+rVV10, the best at each charge that the defect held. A relaxation stops, often at its first step in the second functional, once it is predicted to gain under 4 meV more in the first or 8 meV in the second, and that gain is counted. One that runs out of steps may have up to 50 meV left. The size correction (after Kumagai and Oba) uses a static permittivity of 13 to 20 by axis.", "An electron that might trap itself beside it wasn't sought. Only the nearest neighbours are listed, so longer bonds may be left out.", "The remaining notes are on the crystal's structure and ground state.", "Without spin–orbit coupling, the gap in r²SCAN+rVV10 of a compound of Pb, Bi or Po can be far wider than the real one, as it is in PbTe and Bi₂Te₃.", "With spin–orbit coupling a gap in r²SCAN+rVV10 is usually too narrow, so it needn't be nearer the real one than the gap without."], "structure": {"cell": {"a": 7.585, "b": 4.484, "c": 9.378, "beta": 106.74}, "sites": [["Sr", "2e", 0.1946, 0.25, 0.3932], ["Sr", "2e", 0.2259, 0.25, 0.9733], ["Zn", "2e", 0.5191, 0.25, 0.74], ["Bi", "2e", 0.6938, 0.25, 0.3014], ["P", "2e", 0.8286, 0.25, 0.8235]], "relaxed_in": "r²SCAN+rVV10", "starting_structure": "a calculated one from the Alexandria database"}, "values": {"host_band_gap_eV": 0.84, "stable_charges": [0], "transition_levels": []}, "ground_state": {"method": "r²SCAN+rVV10", "program": "our DFT code", "energy_above_hull_meV_per_atom": 3, "magnetic_order": "none"}, "notes_on_the_results": {"notes": ["VASP then ran HSE06 on two of the defect's structures and on the perfect cell, with the atoms held. Those are the states that were stable in r²SCAN or might become so, and the hybrid hasn't tested any other charge. The valence-band top is the perfect cell's highest level, moved by r²SCAN's step from its k-point to the true top, and the gap of 0.8 eV is HSE06's by our DFT code. These values leave out spin–orbit coupling, which narrows the ground state's gap by 0.14 eV.", "The defect is neutral at every Fermi level, with no level found in the gap. No positive state was found to be stable in the gap (though the crossing (+1/0) lies only 0.38 eV inside the valence band). No negative state was found to be stable in the gap.", "Counting from the valence-band top, the study from r²SCAN+rVV10's energies, in the same gap, has no level in the gap.", "At a charge of 0, it has 1 Zn at 2.56 Å and 5 Sr at 3.09 to 3.23 Å, where P had 1 Zn at 2.25 Å and 5 Sr at 2.94 to 3.05 Å."], "on_the_method": {"known_error": "This sort of defect wasn't checked systematically, but donors' levels deeper than 0.1 eV were 0.3 eV from measured ones on average, and anion vacancies' 0.5 eV."}}, "run_times": {"this_property": ["Our DFT code, r²SCAN single point, 2 runs (10 atoms): 10 s (36 k-points) and 22 s (120 k-points) on 4 vCPUs (AMD EPYC).", "Our DFT code, r²SCAN single point with band energies (10 atoms, 72 k-points, bands at 134 k-points): 13 s on 16 vCPUs (AMD EPYC).", "Our DFT code, r²SCAN single point with band energies, 2 runs (10 atoms, 72 k-points): 16 s (bands at 16 k-points) and 16 s (bands at 15 k-points) on 4 vCPUs (AMD EPYC).", "Our DFT code, HSE06 single point with band energies (10 atoms, 50 k-points, bands at 1 k-point): 1.7 min on 16 vCPUs (AMD EPYC).", "Our DFT code, r²SCAN single point with band energies (10 atoms, 72 k-points, bands at 4 k-points): 19 s on 4 vCPUs (Intel Xeon).", "Our DFT code, r²SCAN DFPT Γ-point phonons, permittivity and Born charges with their ground state (10 atoms, 120 k-points, further k-points of its own for the field's response): 1.9 min on 16 vCPUs (AMD EPYC).", "pydefect, finite-size charge corrections, 16 runs: 1 to 2 s each on 4 vCPUs, summing to 31 s.", "Its runs, timed or not, include those on the perfect crystal, and the semilocal search for the defect's structures."]}}